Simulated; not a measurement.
{"series": "Loss of OH from W(OH)ₙF₆₋ₙ as a radical, in the gas", "what_changes": "the number of OH ligands, n", "about": "These values are gathered from the members' own records, and the series may have further members that aren't given here. A pair of members is compared in the methods that have both. The methods disagree on it if two put it in opposite orders, each by more than any stated margin, and it's otherwise too close to tell if one is within that margin. Signs are counted likewise. A percentage is null where the mean size is within the margin. Agreement between methods doesn't show that they're right.", "quantities": [{"quantity": "the reaction's enthalpy at 298 K, in kJ/mol", "methods_and_checks": ["Single points, in Gaussian bases, on PBE0-D3(BJ) structures, with shared vibrational and spin–orbit terms. CCSD(T) is in a triple-zeta basis, with MP2's correction to quadruple zeta. A member may never have been made. The check that follows covers only the members that are marked as within it. On 30 measured transition metals' bond enthalpies (nearly all to F, Cl or methyl, and none of them to Zr or Hf), ωB97M-V is off by a mean of 18 kJ/mol (4.8%), and passes the marks that were set beforehand."], "members": [{"member": "WF5(OH)", "ωB97M-V": 388.7, "PBE0-D3(BJ)": 394.8, "r²SCAN-D4": 426.9, "ωB97M(2)": 405.0, "CCSD(T)": 405.1}, {"member": "WF4(OH)2", "ωB97M-V": 359.6, "PBE0-D3(BJ)": 364.5, "r²SCAN-D4": 394.0, "ωB97M(2)": 373.9, "CCSD(T)": 372.5}, {"member": "WF3(OH)3", "ωB97M-V": 349.8, "PBE0-D3(BJ)": 355.5, "r²SCAN-D4": 385.8, "ωB97M(2)": 364.9, "CCSD(T)": 363.1}, {"member": "WF2(OH)4", "ωB97M-V": 341.2, "PBE0-D3(BJ)": 345.8, "r²SCAN-D4": 375.5, "ωB97M(2)": 355.2, "CCSD(T)": 352.4}, {"member": "WF(OH)5", "ωB97M-V": 327.4, "PBE0-D3(BJ)": 330.6, "r²SCAN-D4": 359.8, "ωB97M(2)": 341.6, "CCSD(T)": 337.3}, {"member": "W(OH)6", "ωB97M-V": 309.0, "PBE0-D3(BJ)": 313.5, "r²SCAN-D4": 342.6, "ωB97M(2)": 325.8, "CCSD(T)": 322.1}], "agreement": {"margin": 4.0, "all methods": {"on_each_member's_sign": {"agree": 6, "disagree": 0}, "on_each_pair's_order": {"agree": 15, "disagree": 0}}, "PBE0-D3(BJ) against ωB97M-V": {"on_each_member's_sign": {"agree": 6, "disagree": 0}, "on_each_pair's_order": {"agree": 15, "disagree": 0}, "mean_difference": 4.83, "mean_absolute_difference_as_percent_of_the_mean_size": 1.4, "mean_absolute_difference_in_changes_between_members_as_percent_of_their_mean_size": 3.7}, "r²SCAN-D4 against ωB97M-V": {"on_each_member's_sign": {"agree": 6, "disagree": 0}, "on_each_pair's_order": {"agree": 15, "disagree": 0}, "mean_difference": 34.8, "mean_absolute_difference_as_percent_of_the_mean_size": 10.1, "mean_absolute_difference_in_changes_between_members_as_percent_of_their_mean_size": 7.2}, "ωB97M(2) against ωB97M-V": {"on_each_member's_sign": {"agree": 6, "disagree": 0}, "on_each_pair's_order": {"agree": 15, "disagree": 0}, "mean_difference": 15.1, "mean_absolute_difference_as_percent_of_the_mean_size": 4.4, "mean_absolute_difference_in_changes_between_members_as_percent_of_their_mean_size": 4.2}, "CCSD(T) against ωB97M-V": {"on_each_member's_sign": {"agree": 6, "disagree": 0}, "on_each_pair's_order": {"agree": 15, "disagree": 0}, "mean_difference": 12.8, "mean_absolute_difference_as_percent_of_the_mean_size": 3.7, "mean_absolute_difference_in_changes_between_members_as_percent_of_their_mean_size": 7.7}}}, {"quantity": "the length of the bond that breaks, in Å", "methods_and_checks": ["Relaxed in PBE0-D3(BJ), in the DFT code. On 33 measured gas-phase bond lengths, PBE0-D3(BJ) is off by a mean of 0.009 Å (0.5%), and passes the marks that were set beforehand."], "members": [{"member": "WF5(OH)", "PBE0-D3(BJ)": 1.835}, {"member": "WF4(OH)2", "PBE0-D3(BJ)": 1.86}, {"member": "WF3(OH)3", "PBE0-D3(BJ)": 1.862}, {"member": "WF2(OH)4", "PBE0-D3(BJ)": 1.906}, {"member": "WF(OH)5", "PBE0-D3(BJ)": 1.933}, {"member": "W(OH)6", "PBE0-D3(BJ)": 1.937}]}]}